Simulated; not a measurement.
{"formula": "EuZn2P2", "space_group": "P-3m1", "property": "a calculation that gave no result", "of": "relaxed structure and ground state", "method": {"name": "r²SCAN", "program": "VASP 6.6.1", "in_general": "The crystal is relaxed with density functional theory in VASP, a plane-wave PAW code, using r²SCAN, a meta-GGA functional, with spin. DFT starts from a learned potential's guess (PET-MAD or PET-OMat) where that lies near the starting structure, and from the starting structure too where the guess goes far. A few collinear magnetic orders are tried wherever a moment survives, and the relaxation keeps the starting symmetry unless such an order lowers it. All this is at 0 K, for perfectly ordered crystals, without zero-point energy, spin–orbit coupling, a Hubbard U or long-range dispersion forces. VASP gives the energies, forces and stresses, and our own optimiser moves the atoms and the cell, with the stress corrected for the finite cutoff."}, "notes": ["Its times may leave out other runs that it had begun."], "structure": {"relaxed_in": null, "starting_structure": "a calculated one from the Materials Project", "before_relaxation": {"space_group": "P-3m1", "cell": {"a": 4.064, "c": 6.911}, "sites": [["Eu", "1a", 0, 0, 0], ["Zn", "2d", "1/3", "2/3", 0.3659], ["P", "2d", "1/3", "2/3", 0.7298]]}}, "notes_on_the_results": {"notes": ["The electrons did not reach self-consistency."]}, "run_times": {"this_calculation": ["VASP, r²SCAN single point, 4 runs (spin-polarised): from 79 s (5 atoms, 75 k-points, light settings) to 8.7 min (10 atoms, 144 k-points, light settings) on 4 vCPUs (AMD EPYC), summing to 20 min.", "VASP, r²SCAN single point, 6 runs (spin-polarised): from 5.3 min (10 atoms, 144 k-points, light settings) to 18 min (20 atoms, 72 k-points, light settings) on 16 vCPUs, summing to 70 min.", "The learned potential PET-OMat, finite-difference Hessian to precondition DFT's relaxation, 3 runs: from 10 s (5 atoms) to 13 s (10 atoms) on 4 vCPUs (AMD EPYC), summing to 34 s.", "VASP, r²SCAN relaxation, 3 runs (spin-polarised, 3 steps): from 5.2 min (5 atoms, 243 k-points) to 14 min (10 atoms, 288 k-points) on 16 vCPUs, summing to 27 min.", "VASP, r²SCAN single point with band energies, with its SCF unconverged, 2 runs (5 atoms, 576 k-points, spin-polarised): 15 to 28 min each on 16 vCPUs.", "VASP, check of an input that wasn't run, unfinished: 2 s on 16 vCPUs (AMD EPYC).", "Together these used 39 vCPU-hours."]}}